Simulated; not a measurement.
{"formula": "CsCdCmSe3", "space_group": "Cmcm", "property": "orbital make-up of the electronic states", "method": {"name": "r²SCAN+rVV10, with Löwdin's projections of the states", "program": "our DFT code", "known_error": "In our tests on 61 crystals, our DFT code and VASP agreed within 0.05 eV on a centre and 1 point on a share nine times in ten, but another choice of orbitals often changes a share by 10 to 60% of itself, and typically moves a centre by 0.1 eV, or by 0.3 for an early metal's d and 0.7 for a metal's p."}, "notes": ["Our DFT code projects the states on free atoms' orbitals, made orthogonal by Löwdin's method, and our own script averages over energy, so counts and shares are approximate.", "A shell's centre is the mean energy of the middle 80% of its filled states, over all its element's atoms, and its marks are the means around their 10% and 90% points. Its count includes its share of the bonds, so a formally empty shell has one too.", "In our tests against measurement (in arXiv:1505.05245 and arXiv:2007.11150), r²SCAN put the d states of Zn and Cd 1.6 to 3.2 eV too high.", "Energies are from the valence-band top, and states are counted down to −12 eV, or −17 for Cs 5p, Cd 4d, Cm 6d and Se 4p. A shell may have gaps between its marks, so its centre is a mean and needn't be a level. Weight in a distant band can pull a mark far out, and the centre too.", "In reality the 5f states of Cm are much changed by spin–orbit coupling and by correlation, which are left out, so their figures are only a rough guide.", "The shares of the highest filled and the lowest empty state are means over any states that are degenerate with them. Those within 0.3 eV can differ, since a flatter band nearby can outweigh that state.", "The rest of the states lies in shells that aren't named, such as most elements' outer s, or in no orbital, as between the atoms. At the lowest empty state it is so large that the named shells are a poor description. Most metals' empty p shells aren't projected on, so their neighbours' counts and shares take in part of that weight.", "The empty d shell of Cs isn't projected on, so the other atoms' shares take in part of that weight.", "The d shell of Cm is wide enough to take in part of the neighbours' states, so its weight in the filled states can be too high.", "These states are calculated without spin–orbit coupling, which would split Cs 5p and Se 4p.", "The remaining notes are on the crystal's structure and ground state.", "Nearly all the compounds of Cm from which the hull is built are copies of like elements' compounds, so a missing competing phase is likelier than usual.", "The gap in r²SCAN+rVV10 is typically 20 to 30% too narrow, by our tests.", "With spin–orbit coupling a gap in r²SCAN+rVV10 is usually too narrow, so it needn't be nearer the real one than the gap without.", "r²SCAN+rVV10 can choose the wrong magnetic order, or give one to a crystal that really has none."], "caution": "The crystal's structure or ground state is in some doubt; see the notes after the results.", "structure": {"cell": {"a": 4.312, "b": 15.789, "c": 11.235}, "sites": [["Cs", "4c", 0, 0.2577, 0.25], ["Cd", "4c", 0, 0.5425, 0.25], ["Cm", "4a", 0, 0, 0], ["Se", "4c", 0, 0.9404, 0.25], ["Se", "8f", 0, 0.3772, 0.5481]], "relaxed_in": "r²SCAN+rVV10", "starting_structure": "a guess, made by putting other elements into another crystal's structure, with its cell estimated from like compounds, by learned potentials and a fit to DFT's volumes"}, "values": {"filled_shells": {"Cs 5p": {"electrons_per_atom": 6.0, "centre_eV": -7.88, "lower_mark_eV": -8.2, "upper_mark_eV": -7.7}, "Cd 4d": {"electrons_per_atom": 10.0, "centre_eV": -8.06, "lower_mark_eV": -8.2, "upper_mark_eV": -7.8}, "Cm 6d": {"electrons_per_atom": 1.9, "centre_eV": null, "lower_mark_eV": null, "upper_mark_eV": -1.1}, "Cm 5f": {"electrons_per_atom": 7.2, "centre_eV": -2.49, "lower_mark_eV": -2.7, "upper_mark_eV": -1.8}, "Se 4p": {"electrons_per_atom": 4.9, "centre_eV": -1.59, "lower_mark_eV": -3.4, "upper_mark_eV": -0.4}}, "shares_within_0.3_eV_of_the_valence_band_top_percent": {"Se 4p": 86, "Cm 5f": 9, "Cm 6d": 1, "Cd 4d": 1, "the rest": 3}, "shares_within_0.3_eV_of_the_conduction_band_bottom_percent": {"Cm 5f": 84, "Cm 6d": 8, "Se 4p": 2, "the rest": 6}, "shares_of_the_highest_filled_state_percent": {"Se 4p": 86, "Cm 5f": 11, "Cd 4d": 1, "the rest": 2}, "shares_of_the_lowest_empty_state_percent": {"Se 4p": 15, "Cm 6d": 3, "the rest": 82}}, "ground_state": {"method": "r²SCAN+rVV10", "program": "our DFT code", "energy_above_hull_meV_per_atom": 0, "magnetic_order": "antiferromagnetic"}, "notes_on_the_results": {"notes": ["Part of Cm 6d lies far down, among the s bands, which pull its lower mark down to −11.9 eV, and can pull its centre too, which comes out at −3.28 eV, so neither is given as a value.", "The highest energy at which Cs 5p holds most of the states is −7.60 eV, and the next band begins 3.00 eV above that.", "The remaining notes are on the crystal's structure and ground state.", "The ground state's band edges weren't searched for again with spin–orbit coupling, so its gap with that may be too wide."]}, "run_times": {"this_property": ["Our DFT code, r²SCAN+rVV10 single point with density of states (24 atoms, 36 k-points, 245-point k-mesh for the density of states, spin-polarised): 3.3 min on 16 vCPUs (AMD EPYC)."]}}